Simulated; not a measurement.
{"formula": "Ca2Zn2In", "space_group": "Immm", "property": "Bader charges", "method": {"name": "r²SCAN, with Bader's analysis of the density", "program": "our DFT code", "known_error": "In our tests on over 100 crystals, our DFT code's and VASP's mean charges of an element differed by 0.01 e in the median, and by about 0.3 e at most, in perchlorates, where our DFT code's match a calculation with all the electrons."}, "notes": ["A Bader charge is not an oxidation state: in a salt it's usually smaller, and in an alloy it also counts how the atoms share the space.", "Our own script averages the atoms' charges, and gives any maximum of the density on a bond between two like atoms of a non-metal or metalloid to those atoms.", "Electrons between the atoms, as in an electride, count as an atom's unless the density has a maximum there."], "structure": {"cell": {"a": 4.549, "b": 5.661, "c": 9.385}, "sites": [["Ca", "4i", 0, 0, 0.2985], ["Zn", "4g", 0, 0.2791, 0], ["In", "2b", 0, 0.5, 0.5]], "relaxed_in": "r²SCAN", "starting_structure": "a calculated one from the Alexandria database"}, "values": {"mean_charges_e": {"Ca": 1.33, "Zn": -0.81, "In": -1.05}, "mean_basin_volumes_Å3": {"Ca": 15.9, "Zn": 26.6, "In": 35.9}}, "ground_state": {"method": "r²SCAN", "program": "our DFT code", "energy_above_hull_meV_per_atom": 26, "magnetic_order": "none"}, "run_times": {"this_property": ["Our DFT code, r²SCAN single point with Bader charges (5 atoms, 784 k-points): 22 s on 4 vCPUs (Intel Xeon)."]}}